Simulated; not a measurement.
{"film": "MoSi2", "face": "tetragonal MoSi₂(110)", "precursor": "MoO2Cl2", "co_reactants": ["SiH3N(CH3)2"], "about": "A calculated cycle of thermal atomic layer deposition (ALD), in growth on one face of the film itself, so it says nothing of nucleation on another material. Its values are calculated, and use a measurement only where they say so. The precursor and the process may never have been tried, and volatility wasn't calculated. * marks an adsorbed species, (g) a gas and (s) a solid. Formulas show which atoms are joined, and no multiple bonds.", "caveat": "In rev-vdW-DF2's tests of this slab with Cl, CO and an adatom, a finer k-mesh than the energies' moved an energy of adsorption by up to 0.005 eV (0.2%), a wider cell (where the site was the same) by 0.007 eV (0.3%), and more held layers by 0.04 eV (2.1%), where the percentages are of those energies' mean size. The film is taken to be this form of the crystal, though it may grow in another, or be amorphous.", "series": ["Thermal ALD on tetragonal MoSi₂(110) with SiH3N(CH3)2, in which the metal's precursor changes", "Thermal ALD on tetragonal MoSi₂(110) from MoO2Cl2, in which the co-reactant changes", "Thermal ALD from MoO2Cl2 and SiH3N(CH3)2, in which the film or its face changes"], "conditions": "MoO2Cl2 at 10 Pa for 2 s, then SiH3N(CH3)2 at 100 Pa for 10 s, each followed by 5 s in vacuum.", "method": {"slab": "The slab was cut from the crystal at rev-vdW-DF2's lattice (a = 3.215, c = 7.867 Å), and is 6.8 Å thick, with its lowest 50% of atoms held and Mo and Si outermost. In rev-vdW-DF2 its surface energy is 8% above that of the lowest face that was tried, (112), at chemical potentials midway between those of the film's equilibria with its two neighbouring solids.", "dft": "Plane-wave PAW DFT in our DFT code. Each adsorbed fragment and each step was calculated alone on a slab about 11 to 14 Å wide. Learned potentials proposed poses and paths, and rev-vdW-DF2 gave the structures and the adsorbates' harmonic vibrations. r²SCAN+rVV10, optB88-vdW and RPBE are single points on those. optB88-vdW is close kin to rev-vdW-DF2, so their agreement shows little. RPBE has no dispersion, and can leave a molecule unbound on those structures, which acts as a false barrier to its landing, so its kinetics means little for bulky precursors.", "network": "The steps were listed by rule: the loss of each ligand, the scissions of small fragments, chosen transfers of H and of ligands, and the ways to volatile products. A step outside that list may be faster. A metal complex or silane that any of our cycles doses is taken only in the pose in which it lands, even where a step makes it on the face. Some have a form that is lower by 0.2 to about 2 eV, so such a step can be far too slow. A larger ligand breaks down only by the one or two routes that a rough search with the learned potential PET-MAD found easiest, and takes H in one order. That choice matters: for one Ru precursor, adding other cycles' carbon fragments cut the growth 7 to 600 times, and the precursor's own deposition thousands of times.", "rates": "Harmonic transition-state theory, on the adsorbates' own modes less a saddle's lowest, with those under 50 cm⁻¹ raised to that, and ideal gases with their full entropy. There's no tunnelling, and equivalent paths count once. Diffusion and a molecule's landing in its adsorbed state are assumed to have no barrier. An atom joins or leaves a solid, with no barrier, as a bare adatom. On a flat face a lone one usually lies well above the solid, so the last ligand may leave more easily at a real step or island. A metal atom can also do so with one of the face's O, as at a kink, and in a further run with one halogen. Either can give etching, which may or may not be real. Where DFT's layers of a compound film's own elements, or of Al or Zn, gather into islands, atoms also pass straight between those and the solids, which can speed etching as well as growth, though a step's values are a lone adatom's. Other atoms first have to leave theirs.", "simulation": "Our own mean-field rate equations, with 15 sites a nm² and nothing fitted to measurements, ran from the clean face for up to 100 cycles. Residues can go on building up for thousands, so even a growth that isn't marked as still changing may later fall, or stop. By-products never return, one with a metal, Si or B but no C or H leaves no faster than its vapour pressure in that functional allows (where it isn't also a reactant, and the calculated solids and 100 Pa of O2 can make it up; RPBE's is often many powers of ten above the others', and can give false etching), and the face keeps its structure. In a cycle, residues stay on top and block the face, and a solid that their chemical potentials favour is only noted. The precursor was also run by itself, on the steps that all its cycles on this face share, and once more with its metal's carbides, nitrides, oxides and phosphides free to grow and one atomic layer of the film within reach. Any carbon of its own can also become graphite, with no barrier, in a third such run, and in no other. In those three its own O, and its N except on a nitride, are crowded as its other fragments are. No other solid has a surface of its own, so the model can miss the growth of an oxide that ends a real window. The cycles ended sooner only where they repeated exactly, or were very slow to integrate. Any others are marked as still changing if their deposit varied by over 5% plus 0.005 atoms a nm² in the last 30, unless they swing. A swing's mean can depend on the time steps. The metal and each calculated compound of the film's two elements can grow, with no barrier to nucleation or to mixing, though a bare metal atom reaches a compound only through its pure solid, and one atomic layer of the earlier film can react in each cycle, or in the whole of a reactant's run by itself. Many windows rest on that depth. Si or B that nothing takes up stays adsorbed, so its dose limits itself by assumption. Bare foreign adatoms that are under 1e-20 a site name no solid, unless the face also holds islands of them, or bare carbon chains.", "crowding": "A fragment's binding weakens as in DFT's layers of it, or of one with the same two or more atoms other than H, and steeply beyond the densest, which a small cell can make too sharp for a large ligand. Any other, and NH3, is raised by the layer's spreading pressure times its van der Waals footprint, and if it's volatile by at most its binding. Any attraction in DFT's layers is left out, unless single atoms gather into islands. A gas with a calculated vapour pressure counts as volatile above 1e-4 Pa, a sharp switch that can itself start or stop the growth. Only this cycle's own layers lend their curves, so another cycle on this face may crowd the same fragment differently. A molecule that may lie on top of the layer takes almost no room, so one that evaporates slowly can pile up past a layer. A metal complex's saddle is raised as its reactants are, and any other by the mean of its two sides. There are no hydrogen bonds between unlike species, so NH3 and H2O are hindered too much. In 5678 of our rev-vdW-DF2 calculations of a fragment or a saddle in a layer of another, made after this rule was chosen, the mean rise was 0.52 eV, and 0.80 eV by this rule, whose mean error was 0.50 eV (77% of the rises' mean size). 40% of those layers were of O, CO, Cl or F, and 75% on pure metals. A full layer can jam, since a step's products need their whole size in it, which can give a false lack of growth. Growth can be very sensitive to those sizes: making one residue 7% smaller cut one cycle's a hundredfold, and giving fragments that differ only in H their own sizes, in place of one, moved some onsets by over 200 K, in several functionals alike. The model also assumes that H crowds only H, that bare metal atoms crowd only each other, that a co-reactant's own O, N, halogen, Si, B, Al or Zn species crowd only each other (but for O beside a halide or oxide precursor), and that all the rest crowd each other. In DFT's layers those groups do crowd each other. The assumption stands in for a real layer's defects and for reactions on top of it, so the groups' amounts can add up to more than a real face holds. One further run has a single group. Where a layer was calculated in two cells, and its lone fragment binds more strongly in the wider one than in the narrower, that gain is left out, as is any smaller repulsion."}, "checks_against_measurements": ["This model missed our pass mark against published processes (70% of each outcome right, and temperatures within 50 K, better than guessing their median and 75% in order). So did an earlier version, whose cases guided its changes. It ran at its own doses, on flat faces, and is fitted to no case, but wasn't built blind to any. Growth counted, self-limited or not, at any temperature that the paper tried, unless one foreign solid stayed favoured. The figures are rev-vdW-DF2's. Its new cases are too few for a pass. Of 6 processes that grew the metal, it grew it in 3, but all of those are just old cases with one more dose. In 6 that grew an oxide or a nitride, it grew no metal, but nothing else either. For 7 precursors, its temperatures of decomposition were a mean 219 K from the published ones (42% of the absolute temperature; +162 K with its sign), or 120 K (23%; +40 K) if their carbon can become graphite, against 85 K for guessing their median. Many of the published ones are only upper bounds, and one is disputed. On the old cases, which are no test of the changes, it grew the metal in 19 of the 24 that did (RPBE in 4, and rev-vdW-DF2 in 2 if every adsorbate crowds every other), and wrongly in 3 of the 11 that didn't. It was off by 78 K (16%; +58 K) in 18 lowest reported temperatures of growth, against 47 K for guessing, and by 267 K (50%; +255 K) in 8 of decomposition, or 126 K (24%; +37 K) with graphite, against 86 K. Temperatures outside 50 to 650 °C count as those ends, and without graphite 9 of the 15 precursors didn't decompose below 650 °C. Most of the processes that grew the metal burn the ligands of Ru, Rh or Ir, and none confirms the model's growth from a chloride, or of a silicide or an aluminide.", "The model also missed our pass mark on published processes for Co, Cu, Ni, Pt, W and four nitrides, with no silicide or aluminide among them. They were listed beforehand, but the model was then changed after runs on closely related cycles, and a few weren't calculated. In rev-vdW-DF2 it grew the metal in 13 of 15 that did (7 if every adsorbate crowds every other, and 4 in RPBE), though two of those were only a Cu precursor's own decomposition. The count stayed at 13 until more of nitrogen's steps were added, which made it 14, but that came after these results had been seen, so the gain is no test. It grew the metal in just 2 of 12 more that had been set aside as poorer tests. It grew a conducting nitride in 2 of 10 that did, and only from 450 °C. Of 28 that gave an oxide, another nitride or nothing, it wrongly grew the conductor in 11 (4 with that crowding), and nothing in 14. With O₂ or O₃ as the only co-reactant, all 12 processes of Co, Cu, Ni and W really gave oxides, but it gave the metal in 7. It was off by a mean 122 K (23% of the absolute temperature; +89 K with its sign) in 11 lowest reported temperatures of growth, most of all on the nitrides, against 79 K for guessing their median. In 11 temperatures of decomposition, many only bounds and none on Cu or Ni, it was off by 264 K (51%; +264 K), or 135 K (26%; +84 K) with graphite, against 66 K. Those figures count as 650 °C the 2 that didn't grow below that, and the 7 that didn't decompose (1 with graphite).", "Against the tabulated enthalpies of 26 whole reactions of 12 precursors (halides, carbonyls and RuO₄), for each molecule of precursor, the mean absolute error was 1.57 eV (47% of the mean size) in rev-vdW-DF2, 1.59 (47%) in r²SCAN+rVV10, 1.94 (57%) in optB88-vdW and 1.76 (52%) in RPBE. Every one was too far uphill in every method, so the methods' spread doesn't show this error. VASP repeated three of them in all but RPBE, and was a further 0.05 to 0.36 eV uphill (2% to 13% of the error). In rev-vdW-DF2, 93 differences between them of over 0.3 eV (5.1 on average) were 15% off, and 95% had the right sign. So rev-vdW-DF2 missed our pass mark (0.5 eV and 15%). For 3 that burn two precursors' ligands, the mean absolute error was 5.53 eV (8.9% of the mean size) in rev-vdW-DF2, 4.46 (7.1%) in r²SCAN+rVV10, 5.67 (9.1%) in optB88-vdW and 4.88 (7.8%) in RPBE. So rev-vdW-DF2 missed our pass mark (the same).", "Against 15 barriers of small molecules on Ru, Rh, Ir and NiAl, derived from measurements (three are those of functionals that match molecular beams, one of them RPBE), the mean absolute error was 0.41 eV (46% of the mean size) in rev-vdW-DF2, 0.50 (55%) in r²SCAN+rVV10, 0.35 (39%) in optB88-vdW and 0.16 (18%) in RPBE. On average rev-vdW-DF2 put the 7 from the gas 0.56 eV (77%) too low, the 5 splittings on the surface 0.29 eV (31%) too low and the 3 recombinations 0.28 eV (22%) too high. In rev-vdW-DF2, 29 differences between them of over 0.2 eV (0.87 on average) were 58% off, and 86% had the right sign. So rev-vdW-DF2 missed our pass mark (0.2 eV and 25%, with differences under 50% off and 85% right in sign). RPBE met it. Trends between faces are barely tested. No measured case had a halogen, a precursor or a large ligand, or was on Mo or a silicide.", "Against 9 binding energies of H, O and small molecules on Ru, Rh and Ir, derived from measurements, the mean absolute error was 0.33 eV (29% of the mean size) in rev-vdW-DF2, 0.49 (43%) in r²SCAN+rVV10, 0.33 (29%) in optB88-vdW and 0.29 (25%) in RPBE. In rev-vdW-DF2, all of them were too strong. RPBE's error is mostly that of NH₃ and two alkanes, which it binds too weakly or not at all. In rev-vdW-DF2, 7 differences between them of over 0.2 eV (0.61 on average) were 25% off, and 100% had the right sign. So rev-vdW-DF2 missed our pass mark (0.2 eV and 25%, with differences under 50% off and 85% right in sign). Trends between faces are barely tested. No measured case had a halogen, a precursor or a large ligand, or was on Mo or a compound."], "this_network": {"fragments": 102, "steps": {"with a saddle": 166, "with no saddle on their lowest proposed path": 5, "with an estimated top": 5, "dropped, since a fragment of theirs falls apart by itself": 1}, "layers": 22}, "how_steps_are_given": "Each functional's list is the reaction energy and the barrier (electronic, in eV), and log10 of the rate constant per second at 200, 300 and 400 °C. All are for the bare face, and count from reactants that lie apart, so crowding changes them. A rate is the constant times each reactant's coverage, and a landing's is for one site at its dose's pressure. The bonds and the prefactor are rev-vdW-DF2's, and the prefactor goes with the electronic barrier at 300 °C. The lists of fastest steps rank only scissions, chosen transfers and desorption, and not additions or most other reverse steps, which may be faster.", "cycle": {"simulation": "rev-vdW-DF2's at 575 °C", "outcome": "self-limited growth, off the film's composition, with solid SiO2 favoured", "its last cycle's balance for each Mo atom, to two figures, without traces but with side reactions, which an endless supply of gas can make huge": "2.8 MoO2Cl2(g) + 4 SiH3N(CH3)2(g) → 0.19 Mo5Si3(s) + 0.063 MoSi2(s) + 1.8 MoO2Cl(g) + 0.59 SiCl4(g) + 0.59 HN(CH3)2(g) + 3.4 CH3NCH2(g) + 0.72 SiCl2(g) + 2 SiO(g) + 7.4 H2(g)", "doubt": "For its gases to leave at 575 °C, the model's crowding has to weaken their binding: MoO2Cl's by at least 1.1 eV. On a real face they may stay, or react in another way.", "route": "One closed route along that cycle's net flows, for one unit of Mo5Si3. Others run beside it, so its net reaction needn't be the balance.", "net": {"reaction": "5 MoO2Cl2(g) + 31/2 SiH3N(CH3)2(g) → Mo5Si3(s) + 5/2 SiCl4(g) + 31/2 CH3NCH2(g) + 10 SiO(g) + 31 H2(g)", "electronic energy, and free energy at 200, 300 and 400 °C with each gas at 1 bar, in eV": {"rev-vdW-DF2": [27.09, 0.13, -4.65, -9.48], "r²SCAN+rVV10": [32.35, 5.39, 0.6, -4.22], "optB88-vdW": [28.15, 1.19, -3.6, -8.43], "RPBE": [25.74, -1.22, -6.0, -10.83]}, "agreement": "The functionals disagree on the sign at 300 °C, where they differ by up to 6.60 eV, or 178% of its mean size.", "by_other_methods": {"about": "Enthalpy at 298 K, partly from measurement. The gases and the solid's free atoms are in each method, in Gaussians, with rev-vdW-DF2's vibrations. The atoms condense by their elements' measured enthalpies of sublimation (CRC Handbook, 2000), and a compound forms from its elements in rev-vdW-DF2. It has no spin–orbit coupling, whose lowering of a heavy atom would put deposition further downhill. No rate or simulation uses it. Against the tabulated enthalpies of 12 reductions of gaseous halides and oxides by H₂, the mean absolute error was 0.46 eV (20% of the mean size) in ωB97M-V, 0.55 (23%) in ωB97M(2) and 0.35 (15%) in CCSD(T). So ωB97M-V missed our pass mark (0.5 eV and 15%). On the 26 reactions by which the slabs' methods were checked, the mean absolute error was 0.72 eV (21% of the mean size) in ωB97M-V, 0.85 (25%) in ωB97M(2) and 0.32 (9.4%) in CCSD(T). On the 3 that burn ligands, the mean absolute error was 1.68 eV (2.7% of the mean size) in ωB97M-V, 1.68 (2.7%) in ωB97M(2) and 0.32 (2.1%) in CCSD(T) (on the 1 that gave a value). No scored case had Rh or Ir.", "enthalpy_at_25_°C_eV": {"CCSD(T)": 18.56, "ωB97M-V": 17.25, "ωB97M(2)": 21.75}}}, "doses": [{"dose": "MoO2Cl2", "sum": "5 MoO2Cl2(g) + 11/2 SiO* → Mo5Si3(s) + 5/2 SiCl4(g) + 31/2 O*", "steps": [{"step": "MoO2Cl2(g) → MoO2Cl2*", "times": "5", "rev-vdW-DF2": [-3.71, 0.0, 3.8, 3.7, 3.7], "r²SCAN+rVV10": [-3.93, 0.0, 3.8, 3.7, 3.7], "optB88-vdW": [-3.74, 0.0, 3.8, 3.7, 3.7], "RPBE": [-1.93, 0.0, 3.8, 3.7, 3.7]}, {"step": "MoO2Cl2* → MoO2Cl* + Cl*, with no saddle by assumption", "times": "5", "note": "Many starts of MoO2Cl2* fell apart as they relaxed on the learned potential PET-MAD, so the simulation lets it split and rejoin with no saddle, beside any path that has one. DFT didn't test that.", "reaction_energy_eV": {"rev-vdW-DF2": 0.06, "r²SCAN+rVV10": 0.14, "optB88-vdW": 0.08, "RPBE": -0.08}}, {"step": "MoO2Cl* → MoO2* + Cl*", "times": "5", "rev-vdW-DF2": [0.03, 4.3, 5.7, 6.8], "r²SCAN+rVV10": [0.03, 0.91, 3.0, 4.7, 5.9], "optB88-vdW": [0.0, 0.76, 4.6, 6.0, 7.0], "RPBE": [0.0, 0.87, 3.4, 5.0, 6.2], "bonds_at_the_saddle": "Mo–Cl 3.81 Å", "log10_prefactor": 12.7}, {"step": "MoO2* → MoO* + O*", "times": "5", "rev-vdW-DF2": [0.91, 1.41, -2.4, 0.2, 2.0], "r²SCAN+rVV10": [0.89, 1.49, -3.2, -0.5, 1.5], "optB88-vdW": [0.9, 1.4, -2.3, 0.3, 2.1], "RPBE": [0.95, 1.43, -2.7, 0.0, 1.9], "bonds_at_the_saddle": "Mo–O 3.11 Å", "log10_prefactor": 12.6}, {"step": "SiO* → Si* + O*", "times": "11/2", "rev-vdW-DF2": [0.29, 9.8, 10.3, 10.7], "r²SCAN+rVV10": [-0.59, 0.28, 9.9, 10.4, 10.7], "optB88-vdW": [-0.44, 0.29, 9.8, 10.3, 10.7], "RPBE": [-0.5, 0.25, 10.2, 10.7, 11.0], "bonds_at_the_saddle": "O–Si 2.34 Å", "log10_prefactor": 12.9}, {"step": "MoO* → Mo(s) + O*, as at a kink, with no saddle by assumption", "times": "5", "reaction_energy_eV": {"rev-vdW-DF2": -1.71, "r²SCAN+rVV10": -1.83, "optB88-vdW": -1.65, "RPBE": -1.53}}, {"step": "5/3 Mo(s) + Si* → 1/3 Mo5Si3(s)", "times": "3", "reaction_energy_eV": {"rev-vdW-DF2": -0.68, "optB88-vdW": -0.56, "RPBE": -0.77}}, {"step": "Cl* + Si* → SiCl*", "times": "5/2", "rev-vdW-DF2": [0.42, 7.7, 8.5, 9.1], "r²SCAN+rVV10": [0.35, 0.54, 6.9, 7.9, 8.6], "optB88-vdW": [0.45, 0.48, 7.5, 8.4, 9.0], "RPBE": [0.19, 0.48, 7.5, 8.4, 9.0], "bonds_at_the_saddle": "Si–Cl 2.66 Å", "log10_prefactor": 12.6}, {"step": "SiCl* + Cl* → SiCl2*", "times": "5/2", "rev-vdW-DF2": [0.3, 0.42, 7.6, 8.4, 9.0], "r²SCAN+rVV10": [0.27, 0.44, 7.5, 8.3, 8.9], "optB88-vdW": [0.32, 0.44, 7.5, 8.3, 8.8], "RPBE": [0.35, 0.5, 6.8, 7.7, 8.4], "bonds_at_the_saddle": "Cl–Si 2.73 Å", "log10_prefactor": 12.2}, {"step": "SiCl2* + Cl* → SiCl3*", "times": "5/2", "rev-vdW-DF2": [0.19, 0.24, 10.2, 10.6, 10.9], "r²SCAN+rVV10": [0.36, 0.37, 8.8, 9.5, 10.0], "optB88-vdW": [0.2, 0.2, 10.5, 10.9, 11.2], "RPBE": [0.32, 0.32, 9.3, 10.0, 10.4], "bonds_at_the_saddle": "Si–Cl 2.83 Å", "log10_prefactor": 12.7}, {"step": "SiCl3* + Cl* → SiCl4*", "times": "5/2", "rev-vdW-DF2": [0.75, 4.3, 5.7, 6.7], "r²SCAN+rVV10": [0.47, 0.72, 4.6, 5.9, 6.9], "optB88-vdW": [0.45, 0.73, 4.5, 5.9, 6.9], "RPBE": [0.51, 0.75, 4.3, 5.7, 6.7], "bonds_at_the_saddle": "Si–Cl 4.05 Å", "log10_prefactor": 12.3}, {"step": "SiCl4* → SiCl4(g)", "times": "5/2", "rev-vdW-DF2": [1.82, 1.82, -3.1, 0.2, 2.4], "r²SCAN+rVV10": [1.62, 1.62, -0.9, 1.9, 3.9], "optB88-vdW": [1.85, 1.85, -3.3, -0.1, 2.2], "RPBE": [0.37, 0.37, 12.5, 13.0, 13.1], "log10_prefactor": 16.2}]}, {"dose": "SiH3N(CH3)2", "sum": "31/2 SiH3N(CH3)2(g) + 31/2 O* → 31/2 CH3NCH2(g) + 10 SiO(g) + 31 H2(g) + 11/2 SiO*", "steps": [{"step": "SiH3N(CH3)2(g) → SiH3N(CH3)2*", "times": "31/2", "rev-vdW-DF2": [-1.8, 0.0, 5.0, 4.9, 4.9], "r²SCAN+rVV10": [-1.9, 0.0, 5.0, 4.9, 4.9], "optB88-vdW": [-1.71, 0.0, 5.0, 4.9, 4.9], "RPBE": [-0.54, 0.0, 5.0, 4.3, 3.7]}, {"step": "SiH3N(CH3)2* → SiH2N(CH3)2* + H*", "times": "31/2", "rev-vdW-DF2": [-0.05, 0.21, 9.8, 10.2, 10.4], "r²SCAN+rVV10": [0.03, 0.25, 9.4, 9.8, 10.2], "optB88-vdW": [-0.1, 0.22, 9.7, 10.1, 10.3], "RPBE": [-0.03, 0.26, 9.3, 9.8, 10.1], "bonds_at_the_saddle": "Si–H 1.92 Å", "log10_prefactor": 12.0}, {"step": "SiH2N(CH3)2* → SiHN(CH3)2* + H*", "times": "31/2", "rev-vdW-DF2": [-0.02, 0.35, 11.1, 11.6, 12.0], "r²SCAN+rVV10": [-0.08, 0.33, 11.3, 11.8, 12.2], "optB88-vdW": [0.04, 0.47, 9.9, 10.6, 11.2], "RPBE": [0.02, 0.22, 12.5, 12.8, 13.0], "bonds_at_the_saddle": "Si–H 2.43 Å", "log10_prefactor": 14.7}, {"step": "SiHN(CH3)2* → SiN(CH3)2* + H*", "times": "31/2", "rev-vdW-DF2": [0.06, 0.12, 13.0, 13.1, 13.1], "r²SCAN+rVV10": [0.18, 0.18, 12.0, 12.3, 12.6], "optB88-vdW": [0.07, 0.15, 13.0, 13.1, 13.1], "RPBE": [0.16, 0.16, 12.2, 12.5, 12.8], "bonds_at_the_saddle": "Si–H 2.45 Å", "log10_prefactor": 14.1}, {"step": "SiN(CH3)2* → N(CH3)2* + Si*", "times": "31/2", "rev-vdW-DF2": [0.02, 0.6, 7.3, 8.4, 9.1], "r²SCAN+rVV10": [0.07, 0.71, 6.1, 7.4, 8.3], "optB88-vdW": [0.01, 0.59, 7.3, 8.4, 9.1], "RPBE": [-0.07, 0.61, 7.2, 8.2, 9.0], "bonds_at_the_saddle": "N–Si 2.75 Å", "log10_prefactor": 13.6}, {"step": "N(CH3)2* → CH3NCH2* + H*", "times": "31/2", "rev-vdW-DF2": [-0.34, 0.93, 3.3, 4.8, 5.9], "r²SCAN+rVV10": [-0.47, 0.98, 2.8, 4.4, 5.5], "optB88-vdW": [-0.27, 0.94, 3.2, 4.8, 5.8], "RPBE": [0.01, 1.0, 2.5, 4.1, 5.3], "bonds_at_the_saddle": "C–H 1.66 Å", "log10_prefactor": 13.0}, {"step": "CH3NCH2* → CH3NCH2(g)", "times": "31/2", "rev-vdW-DF2": [2.15, 2.15, -4.0, -0.1, 2.6], "r²SCAN+rVV10": [2.36, 2.36, -6.2, -2.0, 1.0], "optB88-vdW": [2.09, 2.09, -3.3, 0.4, 3.0], "RPBE": [1.02, 1.02, 8.0, 9.8, 11.0], "log10_prefactor": 18.8}, {"step": "Si* + O* → SiO*", "times": "31/2", "rev-vdW-DF2": [0.74, 4.7, 6.1, 7.1], "r²SCAN+rVV10": [0.59, 0.87, 3.3, 5.0, 6.1], "optB88-vdW": [0.44, 0.73, 4.9, 6.2, 7.2], "RPBE": [0.5, 0.74, 4.7, 6.1, 7.0], "bonds_at_the_saddle": "O–Si 2.34 Å", "log10_prefactor": 12.6}, {"step": "SiO* → SiO(g)", "times": "10", "rev-vdW-DF2": [2.4, 2.4, -8.1, -3.8, -0.8], "r²SCAN+rVV10": [2.69, 2.69, -11.1, -6.3, -2.9], "optB88-vdW": [2.33, 2.33, -7.4, -3.2, -0.3], "RPBE": [1.72, 1.72, -0.8, 2.2, 4.3], "log10_prefactor": 17.3}, {"step": "2 H* → H2*", "times": "31", "rev-vdW-DF2": [-0.14, 0.15, 11.0, 11.3, 11.5], "r²SCAN+rVV10": [-0.21, 0.1, 11.5, 11.7, 11.8], "optB88-vdW": [-0.1, 0.22, 10.3, 10.7, 11.0], "RPBE": [-0.2, 0.11, 11.4, 11.6, 11.8], "bonds_at_the_saddle": "H–H 1.38 Å", "log10_prefactor": 12.6}, {"step": "H2* → H2(g)", "times": "31", "rev-vdW-DF2": [0.61, 0.61, 8.6, 9.6, 10.3], "r²SCAN+rVV10": [0.69, 0.69, 7.7, 8.9, 9.7], "optB88-vdW": [0.55, 0.55, 9.3, 10.1, 10.7], "RPBE": [0.38, 0.38, 11.1, 11.6, 12.0], "log10_prefactor": 15.0}]}]}, "competing_reactions": {"fastest_steps_of_each_reactant_and_ligand": {"MoO2Cl2*": [{"step": "MoO2Cl2* → MoO2Cl* + Cl*, with no saddle by assumption", "values": "as above"}, {"step": "MoO2Cl2* → MoO2Cl* + Cl*", "rev-vdW-DF2": [0.06, 0.29, 10.2, 10.8, 11.1], "r²SCAN+rVV10": [0.14, 0.37, 9.3, 10.0, 10.5], "optB88-vdW": [0.08, 0.31, 10.0, 10.5, 10.9], "RPBE": [-0.08, 0.27, 10.5, 10.9, 11.3], "bonds_at_the_saddle": "Mo–Cl 3.23 Å", "log10_prefactor": 13.3}, {"step": "MoO2Cl2* → MoOCl2* + O*", "rev-vdW-DF2": [-0.3, 0.36, 9.5, 10.1, 10.6], "r²SCAN+rVV10": [-0.39, 0.31, 9.9, 10.5, 10.9], "optB88-vdW": [-0.31, 0.41, 8.9, 9.6, 10.1], "RPBE": [-0.09, 0.4, 9.0, 9.7, 10.2], "bonds_at_the_saddle": "Mo–O 2.28 Å", "log10_prefactor": 13.2}, {"step": "MoO2Cl2* → MoO2Cl2(g)", "rev-vdW-DF2": [3.71, 3.71, -20.1, -13.4, -8.7], "r²SCAN+rVV10": [3.93, 3.93, -22.6, -15.4, -10.4], "optB88-vdW": [3.74, 3.74, -20.5, -13.7, -9.0], "RPBE": [1.93, 1.93, -1.2, 2.2, 4.6], "log10_prefactor": 19.2}], "SiH3N(CH3)2*": [{"step": "SiH3N(CH3)2* → SiH2N(CH3)2* + H*", "values": "as above"}, {"step": "SiH3N(CH3)2* → N(CH3)2* + SiH3*", "rev-vdW-DF2": [0.22, 0.74, 4.9, 6.2, 7.2], "r²SCAN+rVV10": [0.37, 0.91, 3.0, 4.7, 5.9], "optB88-vdW": [0.2, 0.73, 5.0, 6.3, 7.2], "RPBE": [0.09, 0.78, 4.4, 5.8, 6.8], "bonds_at_the_saddle": "N–Si 2.58 Å", "log10_prefactor": 12.7}, {"step": "SiH3N(CH3)2* → SiH3N(CH3)2(g)", "rev-vdW-DF2": [1.8, 1.8, -0.5, 2.7, 5.0], "r²SCAN+rVV10": [1.9, 1.9, -1.6, 1.8, 4.2], "optB88-vdW": [1.71, 1.71, 0.4, 3.5, 5.6], "RPBE": [0.54, 0.54, 12.8, 13.1, 13.1], "log10_prefactor": 18.5}]}, "the_precursor_alone": {"about": "One dose and purge of the precursor on the clean face at 400 °C, in rev-vdW-DF2's simulation.", "gases_given_off_less_taken_up_per_nm2": {"MoO2Cl2(g)": -9.1, "SiCl4(g)": 4.1, "MoOCl3(g)": 0.54}, "left_on_each_nm2": {"O*": 17, "SiO*": 0.75}, "doubt": "For its gases to leave at 400 °C, the model's crowding has to weaken their binding: MoOCl3's by at least 1.8 eV. On a real face they may stay, or react in another way.", "one_of_its_routes": "1/2 MoSi2(s) + MoO2Cl2(g) → 1/2 Mo3Si(s) + 1/2 SiCl4(g) + 2 O*", "steps": [{"step": "MoO2Cl2(g) → MoO2Cl2*", "values": "as above"}, {"step": "MoO2Cl2* → MoO2Cl* + Cl*, with no saddle by assumption", "values": "as above"}, {"step": "MoO2Cl* → MoO2* + Cl*", "values": "as above"}, {"step": "MoO2* → MoO* + O*", "values": "as above"}, {"step": "MoO* → Mo(s) + O*, as at a kink, with no saddle by assumption", "values": "as above"}, {"step": "3/5 MoSi2(s) → 1/5 Mo3Si(s) + Si*", "times": "5/6", "reaction_energy_eV": {"rev-vdW-DF2": 0.26, "r²SCAN+rVV10": 0.3, "optB88-vdW": 0.15, "RPBE": 0.34}}, {"step": "5/3 Mo(s) + Si* → 1/3 Mo5Si3(s)", "times": "3/5", "values": "as above"}, {"step": "3/4 Mo5Si3(s) → 5/4 Mo3Si(s) + Si*", "times": "4/15", "reaction_energy_eV": {"rev-vdW-DF2": 0.4, "r²SCAN+rVV10": 0.45, "optB88-vdW": 0.32, "RPBE": 0.5}}, {"step": "Cl* + Si* → SiCl*", "times": "1/2", "values": "as above"}, {"step": "SiCl* + Cl* → SiCl2*", "times": "1/2", "values": "as above"}, {"step": "SiCl2* + Cl* → SiCl3*", "times": "1/2", "values": "as above"}, {"step": "SiCl3* + Cl* → SiCl4*", "times": "1/2", "values": "as above"}, {"step": "SiCl4* → SiCl4(g)", "times": "1/2", "values": "as above"}]}, "by_thermodynamics": {"about": "Each reactant's most favourable overall reaction by itself or with the film, whatever its rate, among the calculated solids and this network's gases, by rev-vdW-DF2's free energy at 300 °C.", "MoO2Cl2": {"reaction": "3/2 MoSi2(s) + MoO2Cl2(g) → 1/2 Mo5Si3(s) + SiO2(s) + 1/2 SiCl4(g)", "electronic energy, and free energy at 200, 300 and 400 °C with each gas at 1 bar, in eV": {"rev-vdW-DF2": [-4.23, -3.56, -3.43, -3.3], "r²SCAN+rVV10": [-4.87, -4.19, -4.06, -3.94], "optB88-vdW": [-4.54, -3.86, -3.73, -3.61], "RPBE": [-3.18, -2.5, -2.37, -2.25]}, "agreement": "The functionals agree on the sign at 300 °C, where they differ by up to 1.69 eV, or 50% of its mean size."}, "SiH3N(CH3)2": {"reaction": "SiH3N(CH3)2(g) → 1/4 Si3N4(s) + 1/4 SiC(s) + H2(g) + 7/4 CH4(g)", "electronic energy, and free energy at 200, 300 and 400 °C with each gas at 1 bar, in eV": {"rev-vdW-DF2": [-2.97, -3.84, -4.0, -4.16], "r²SCAN+rVV10": [-3.24, -4.11, -4.27, -4.43], "optB88-vdW": [-3.0, -3.87, -4.04, -4.19], "RPBE": [-2.63, -3.5, -3.66, -3.82]}, "agreement": "The functionals agree on the sign at 300 °C, where they differ by up to 0.61 eV, or 15% of its mean size."}}, "decomposition_in_the_gas": {"method": "Single points in Gaussian bases in our DFT code, on PBE0-D3(BJ) structures, for the single steps that a search with the learned potential OrbMol-v2 found likeliest. Saddles have transition-state theory's rates, and bonds that break without one a ceiling, from rejoining at every collision. The rates are for 10 Pa of the vapour in 100 Pa of N2, and are forward ones alone, so less is lost where the products rejoin. Surfaces, chains and routes of several steps aren't counted, and can be far faster. Against 5 measured rates of silanes' and aluminium alkyls' eliminations at high pressure, the rates were off by a mean factor of 18.1 in ωB97M-V, 19.8 in PBE0-D3(BJ) and 86.0 in r²SCAN-D4. As free-energy barriers, in ωB97M-V, 8 differences between them of over 0.2 eV (0.68 on average) were 29% off, and 100% had the right sign. So ωB97M-V missed our pass mark (tenfold, with differences under 50% off and 85% right in sign). No transition metal's rate was checked, nor the slowing at low pressure. These rates aren't in the simulation.", "MoO2Cl2": {"fastest_at_400_°C": "MoO2Cl2 → MoO2Cl + Cl", "log10 of a ceiling on the calculated channels' forward rate per second at 200, 300 and 400 °C": {"ωB97M-V": [-27.8, -20.4, -15.4], "PBE0-D3(BJ)": [-28.8, -21.3, -16.1], "r²SCAN-D4": [-30.6, -22.7, -17.2], "ωB97M(2)": [-29.0, -21.4, -16.2], "CCSD(T)": [-27.8, -20.5, -15.4]}}, "SiH3N(CH3)2": {"fastest_at_400_°C": "SiH3N(CH3)2 → SiHN(CH3)2 + H2", "log10 of the calculated channels' forward rate per second at 200, 300 and 400 °C": {"ωB97M-V": [-14.8, -9.8, -6.3], "PBE0-D3(BJ)": [-13.4, -8.7, -5.3], "r²SCAN-D4": [-12.9, -8.3, -4.9], "ωB97M(2)": [-15.8, -10.6, -7.0], "CCSD(T)": [-15.0, -10.0, -6.5]}}}}, "simulated_growth": {"about": "Simulated every 25 °C. Growth is the metal's atoms a nm² in the last cycle, and counts from 0.15. It's unlimited, as in chemical vapour deposition, if it's over 30 or if a dose of the precursor by itself still deposits over a quarter as much after 200 to 1,900 s of it, on the shared steps, which lack any traps or routes that this cycle's add. That deposit may then still be changing, by tenfold or more. What one reactant deposits otherwise is named at about that share, and etching is a net loss of the metal. Such rates assume an endless supply of gas. Self-limited growth needn't be saturated, since the cycle may clear the residues that stop a reactant by itself. A window is where growth is self-limited, the metal's share of the deposit is within 9 at.% of the film's, the precursor doesn't go on depositing with its residues, and no foreign solid is named. One is named only if it's favoured at the end of every dose (in unlimited growth, of the precursor's), among the elements and the incomplete set of compounds, nearly all binary, that were calculated. The face also has to hold over one atom a nm² of each of its foreign elements, even if only in whole ligands, so a solid may be favoured within a window too. Of several, the one that gains most for each of its atoms is named, though another may be more stable. Where the cycles swing, and no solid passes that test in all of them, one that passes it in over half of them is named. All four functionals put every checked deposition from a halide, a carbonyl or RuO4 too far uphill, by about half of its enthalpy's mean size, so a lack of growth, or etching, may be false even where they agree.", "doubt": "SiO leaves as fast as its vapour pressure in the model allows at 550 to 650 °C in rev-vdW-DF2; 550 to 650 °C in optB88-vdW; 425 to 550 °C in RPBE. That rate is an upper bound, and the pressure can be several powers of ten off, so any etching, onset or end of growth there is unsure. At 375 °C in RPBE the cycles don't settle, but swing, and their mean is given. Such swings need the model's uniform layer, and may not be real.", "rev-vdW-DF2": {"outcomes": {"50 to 150 °C": "no growth of MoSi2, with solid SiO2 favoured", "175 to 200 °C": "no growth of MoSi2, with solid C favoured", "225 to 550 °C": "no growth of MoSi2, with solid SiO2 favoured", "575 to 600 °C": "self-limited growth, off the film's composition, with solid SiO2 favoured", "625 °C": "self-limited growth, with solid SiO2 favoured", "650 °C": "self-limited growth, with solid SiO2 favoured; a dose converts or removes nearly all of the main solid within reach, so the amounts may depend on that assumed depth"}, "°C": [100, 150, 200, 250, 300, 350, 400], "Mo in a cycle": [0, 0, 0.026, 0, 0, 0, 0], "Si in a cycle": [0, 0, 0.051, 0, 0, 0, 0.0057], "Mo from the precursor alone": [0, 0, 0.017, 0.01, 0, 0, 0], "still_changing_in_the_last_cycle": "225 °C", "earlier_cycles_that_did_grow_where_the_last_doesn't,_if_ten_or_more": {"250 °C": 23, "275 °C": 13}, "where_the_layer_swings_from_cycle_to_cycle_so_that_the_last_ones'_mean_is_given": "550 and 650 °C", "at_400_°C_where_the_cycles_give_no_growth": {"left_on_each_nm2": {"O*": 17, "SiN(CH3)2*": 3.0, "SiO*": 0.42}, "most_limiting_step": "None was confirmed. Making SiN(CH3)2* + H* → HN(CH3)2* + Si* ten times faster both ways raises the growth a few cycles later from 1.8e-08 to 1.5e-07, the most of 13 tried that pile up no residue, but that gain fades. Over the last 20 of 200 more cycles the mean growth is 1.2e-08 with that haste, and 8.6e-08 without. No other step was followed so long."}}, "r²SCAN+rVV10": {"outcomes": {"50 to 650 °C": "no growth of MoSi2, with solid SiO2 favoured"}, "°C": [100, 150, 200, 250, 300, 350, 400], "Mo in a cycle": [0, 0, 0.012, 0.0077, 0, 0, 0], "Si in a cycle": [0, 0, 0.023, 0.015, 0, 0, 0], "Mo from the precursor alone": [0, 0, 0.01, 0.026, 0, 0, 0], "still_changing_in_the_last_cycle": "200, 300 and 550 °C", "at_400_°C_where_the_cycles_give_no_growth": {"left_on_each_nm2": {"O*": 17, "SiN(CH3)2*": 2.7, "SiO*": 0.81}}}, "optB88-vdW": {"outcomes": {"50 to 575 °C": "no growth of MoSi2, with solid SiO2 favoured", "600 to 650 °C": "self-limited growth, with solid SiO2 favoured"}, "°C": [100, 150, 200, 250, 300, 350, 400], "Mo in a cycle": [0, 0, 0.022, 0, 0, 0, 0], "Si in a cycle": [0, 0.0079, 0.044, 0, 0, 0, 0], "Mo from the precursor alone": [0, 0, 0.026, 0, 0, 0, 0], "still_changing_in_the_last_cycle": "200 to 225 °C", "earlier_cycles_that_did_grow_where_the_last_doesn't,_if_ten_or_more": {"225 °C": 18, "250 °C": 12}, "where_the_layer_swings_from_cycle_to_cycle_so_that_the_last_ones'_mean_is_given": "550 °C", "at_400_°C_where_the_cycles_give_no_growth": {"left_on_each_nm2": {"O*": 17, "SiN(CH3)2*": 2.7, "SiO*": 0.87}, "most_limiting_step": "SiH3N(CH3)2* → SiH2N(CH3)2* + H*, in the dose and purge of SiH3N(CH3)2. Its barrier on the bare face is 0.22 eV. Made ten times faster both ways, it raises the growth a few cycles later from 1.2e-08 to 5.1e-08, the most of 13 tried that pile up no residue. Over the last 20 of 200 more cycles the mean growth is 1.6e-08 with that haste, and 8.5e-09 without."}}, "RPBE": {"outcomes": {"50 to 425 °C": "no growth of MoSi2, with solid SiO2 favoured", "450 to 475 °C": "self-limited growth, with solid SiO2 favoured", "500 to 575 °C": "self-limited growth; a dose converts or removes nearly all of the main solid within reach, so the amounts may depend on that assumed depth", "600 to 650 °C": "etching; a dose converts or removes nearly all of the main solid within reach, so the amounts may depend on that assumed depth"}, "°C": [100, 150, 200, 250, 300, 350, 400], "Mo in a cycle": [0, 0, 0.022, 0, 0, 0, 0.021], "Si in a cycle": [0, 0.0056, 0.045, 0, 0, 0, 0.042], "Mo from the precursor alone": [0, 0, 0.027, 0, 0, 0, -0.033], "still_changing_in_the_last_cycle": "200 to 225 °C", "earlier_cycles_that_did_grow_where_the_last_doesn't,_if_ten_or_more": {"225 °C": 16, "250 °C": 10}, "where_the_layer_swings_from_cycle_to_cycle_so_that_the_last_ones'_mean_is_given": "375 °C", "at_400_°C_where_the_cycles_give_no_growth": {"left_on_each_nm2": {"O*": 14, "SiO*": 5.0, "Si*": 1.6}, "most_limiting_step": "SiO* → SiO(g), in the dose and purge of SiH3N(CH3)2. Its barrier on the bare face is 1.72 eV. Made ten times faster both ways, it raises the growth a few cycles later from 0.021 to 0.21, the most of 16 tried that pile up no residue. Over the last 20 of 200 more cycles the mean growth is 0.21 with that haste, and 0.021 without. The gas's vapour pressure may be what limits it."}}, "rev-vdW-DF2, if every adsorbate crowds every other": {"50 to 600 °C": "no growth of MoSi2, with solid SiO2 favoured", "625 °C": "self-limited growth, with solid SiO2 favoured", "650 °C": "self-limited growth, with solid C favoured"}, "rev-vdW-DF2, if a metal atom can join or leave the film with one halogen, as at a kink": {"50 to 150 °C": "no growth of MoSi2, with solid SiO2 favoured", "175 to 200 °C": "no growth of MoSi2, with solid C favoured", "225 to 550 °C": "no growth of MoSi2, with solid SiO2 favoured", "575 to 600 °C": "self-limited growth, off the film's composition, with solid SiO2 favoured", "625 °C": "self-limited growth, with solid SiO2 favoured", "650 °C": "self-limited growth; a dose converts or removes nearly all of the main solid within reach, so the amounts may depend on that assumed depth"}}, "one_simulated_cycle": {"about": "Cycle 37 of rev-vdW-DF2's simulation at 575 °C, on each nm². Only the largest amounts are given.", "doses": [{"dose": "MoO2Cl2", "gases_given_off_less_taken_up": {"MoO2Cl2(g)": -0.67, "MoO2Cl(g)": 0.43, "SiCl2(g)": 0.17, "SiO(g)": 0.15, "SiCl4(g)": 0.14, "MoOCl2(g)": 0.0059}, "left_after_its_purge": {"O*": 17, "SiO*": 4.7}, "change_in_solids": {"MoSi2(s)": -0.51, "Mo5Si3(s)": 0.12, "Mo3Si(s)": 0.045}}, {"dose": "SiH3N(CH3)2", "gases_given_off_less_taken_up": {"H2(g)": 1.8, "SiH3N(CH3)2(g)": -0.95, "CH3NCH2(g)": 0.81, "SiO(g)": 0.32, "HN(CH3)2(g)": 0.14}, "left_after_its_purge": {"O*": 17, "SiO*": 4.4, "Si*": 0.19}, "change_in_solids": {"MoSi2(s)": 0.53, "Mo5Si3(s)": -0.077, "Mo3Si(s)": -0.045}}]}, "simulated_window_up_to_400_°C": {"rev-vdW-DF2": "none", "r²SCAN+rVV10": "none", "optB88-vdW": "none", "RPBE": "none", "agreement": "No functional has one.", "rev-vdW-DF2, if every adsorbate crowds every other": "none", "rev-vdW-DF2, if a metal atom can join or leave the film with one halogen, as at a kink": "none"}}